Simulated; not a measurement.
{"formula": "NaSmTiO4", "space_group": "P4/nmm", "property": "phonon spectrum", "method": {"name": "harmonic phonons by finite displacements in r²SCAN", "program": "Our DFT code for the forces and phonopy 4.13 for the interpolation, with our own scripts for the force constants and sums", "known_error": "In our tests of r²SCAN, 11 of 136 crystals with a measured structure had an imaginary mode, and in 7 crystals whose lowest mode was at 20i to 73i cm⁻¹, VASP's lay within 9 cm⁻¹ of it."}, "notes": ["The force constants are from frozen waves at 8 distinct wavevectors, on a superlattice that is at least 10 Å across.", "The LO–TO splitting is from Born charges and ε∞ found by perturbation theory in our DFT code with r²SCAN.", "The optical frequencies at Γ are without the shift of the longitudinal modes.", "The zone's boundary is listed only where a wave doubles the cell.", "The dispersion's lines are in the reciprocal axes of the conventional cell, and run from Γ up to the wave that doubles the primitive cell. A point with * is interpolated, which is least sure for the lowest branches, and can make a real mode imaginary. At ζ = 0 the longitudinal modes have their shift for that direction.", "A negative frequency is an imaginary one.", "Our tests of these vibrations against measurement had no crystal with a partly filled 4f shell in the core.", "The remaining notes are on the crystal's structure and ground state.", "Sm is calculated as trivalent, with its 4f electrons held in the core, so their moment and levels are left out. Its PAW file is pslibrary's, regenerated with an added f projector that was set by agreement with VASP.", "Sm's empty 4f level may really lie below the conduction band, and narrow the gap.", "The gap in r²SCAN is usually too narrow, unless a real 4f level lies inside it."], "caution": "Some of these results are doubtful; see the notes after them.", "structure": {"origin_choice": 2, "cell": {"a": 3.703, "c": 12.916}, "sites": [["Na", "2c", 0.25, 0.25, 0.0824], ["Sm", "2c", 0.25, 0.25, 0.3927], ["Ti", "2c", 0.25, 0.25, 0.7698], ["O", "2c", 0.25, 0.25, 0.5687], ["O", "2c", 0.25, 0.25, 0.9053], ["O", "4f", 0.75, 0.25, 0.2687]], "relaxed_in": "r²SCAN", "starting_structure": "a calculated one from the Materials Project"}, "values": {"has_imaginary_modes": true, "most_imaginary_frequency_cm-1": -89, "most_imaginary_at": "M", "highest_frequency_cm-1": 908, "optical_frequencies_at_gamma_cm-1": [59, 59, 84, 84, 118, 118, 119, 119, 144, 144, 148, 151, 173, 173, 221, 228, 237, 237, 244, 249, 249, 281, 281, 310, 311, 331, 331, 334, 334, 463, 479, 535, 554, 646, 646, 646, 646, 826, 901], "highest_longitudinal_frequency_at_gamma_cm-1": 908, "frequencies_at_zone_boundary_cm-1": {"M": [-89, -89, 71, 71, 103, 103, 136, 136, 146, 146, 163, 163, 167, 167, 177, 177, 200, 200, 210, 210, 253, 253, 314, 314, 371, 371, 388, 388, 440, 440, 478, 478, 481, 481, 547, 547, 558, 558, 770, 770, 869, 869], "A": [-82, -82, 60, 60, 103, 103, 136, 136, 146, 146, 167, 167, 170, 170, 177, 177, 177, 177, 229, 229, 254, 254, 308, 308, 379, 379, 382, 382, 440, 440, 480, 480, 480, 480, 547, 547, 558, 558, 770, 770, 869, 869], "Z": [30, 30, 51, 51, 55, 84, 84, 105, 112, 112, 126, 126, 136, 136, 181, 181, 206, 209, 227, 227, 230, 258, 258, 272, 279, 279, 310, 311, 332, 332, 333, 333, 463, 532, 540, 596, 646, 646, 646, 646, 901, 908], "R": [88, 88, 106, 106, 115, 115, 119, 119, 137, 137, 140, 140, 146, 146, 213, 213, 230, 230, 241, 241, 276, 276, 279, 279, 346, 346, 378, 378, 404, 404, 424, 424, 471, 471, 553, 553, 616, 616, 764, 764, 830, 830], "X": [88, 88, 95, 95, 106, 106, 128, 128, 140, 140, 146, 146, 164, 164, 185, 185, 234, 234, 241, 241, 276, 276, 287, 287, 344, 344, 378, 378, 404, 404, 421, 421, 474, 474, 553, 553, 616, 616, 764, 764, 830, 830]}, "dispersion_cm-1": {"(ζ, 0, 0)": {"ζ = 0": [0, 0, 0, 59, 59, 84, 84, 118, 118, 119, 144, 144, 148, 151, 157, 173, 199, 221, 228, 237, 237, 244, 249, 249, 281, 281, 310, 311, 331, 334, 334, 463, 479, 482, 535, 554, 646, 646, 646, 795, 826, 901], "ζ = 1/4*": [67, 76, 80, 86, 89, 95, 117, 120, 130, 131, 134, 149, 150, 163, 182, 189, 209, 217, 222, 248, 255, 266, 278, 290, 309, 321, 341, 358, 363, 365, 369, 434, 463, 491, 523, 542, 635, 636, 720, 798, 838, 863], "ζ = 1/2": [88, 88, 95, 95, 106, 106, 128, 128, 140, 140, 146, 146, 164, 164, 185, 185, 234, 234, 241, 241, 276, 276, 287, 287, 344, 344, 378, 378, 404, 404, 421, 421, 474, 474, 553, 553, 616, 616, 764, 764, 830, 830]}, "(ζ, ζ, 0)": {"ζ = 0": [0, 0, 0, 59, 59, 84, 84, 118, 118, 119, 144, 144, 148, 151, 157, 173, 199, 221, 228, 237, 237, 244, 249, 249, 281, 281, 310, 311, 331, 334, 334, 463, 479, 482, 535, 554, 646, 646, 646, 795, 826, 901], "ζ = 1/4": [12, 65, 68, 95, 99, 104, 121, 124, 134, 147, 150, 156, 163, 164, 177, 187, 216, 225, 227, 248, 259, 288, 289, 293, 342, 348, 362, 369, 372, 389, 393, 427, 476, 480, 531, 537, 605, 605, 753, 809, 855, 860], "ζ = 1/2": [-89, -89, 71, 71, 103, 103, 136, 136, 146, 146, 163, 163, 167, 167, 177, 177, 200, 200, 210, 210, 253, 253, 314, 314, 371, 371, 388, 388, 440, 440, 478, 478, 481, 481, 547, 547, 558, 558, 770, 770, 869, 869]}, "(0, 0, ζ)": {"ζ = 0": [0, 0, 0, 59, 59, 84, 84, 118, 118, 119, 119, 144, 144, 148, 161, 173, 173, 221, 237, 237, 244, 249, 249, 266, 281, 281, 310, 311, 331, 331, 334, 334, 463, 535, 536, 596, 646, 646, 646, 646, 901, 908], "ζ = 1/4*": [20, 20, 35, 56, 56, 84, 84, 114, 114, 123, 123, 124, 140, 140, 177, 177, 184, 220, 231, 231, 236, 254, 254, 269, 280, 280, 310, 311, 331, 331, 334, 334, 463, 533, 538, 596, 646, 646, 646, 646, 901, 908], "ζ = 1/2": [30, 30, 51, 51, 55, 84, 84, 105, 112, 112, 126, 126, 136, 136, 181, 181, 206, 209, 227, 227, 230, 258, 258, 272, 279, 279, 310, 311, 332, 332, 333, 333, 463, 532, 540, 596, 646, 646, 646, 646, 901, 908]}}, "density_of_states": {"bin_width_cm-1": 50, "percent_of_modes": [1, 9, 16, 12, 8, 9, 7, 7, 5, 6, 4, 2, 3, 0, 1, 3, 2, 3, 0], "percent_imaginary": 0.8}, "mean_frequency_cm-1": null, "zero_point_energy_meV_per_atom": null, "vibrational_entropy_J_per_K_mol_atoms": null, "isochoric_heat_capacity_J_per_K_mol_atoms": null}, "ground_state": {"method": "r²SCAN", "program": "our DFT code", "energy_above_hull_meV_per_atom": 9, "magnetic_order_without_4f_moments": "none"}, "notes_on_the_results": {"notes": ["There are imaginary modes at 2 of the 8 wavevectors that were calculated. The lowest calculated mode is 89i cm⁻¹ at M. It has 68% of its kinetic energy on O and 31% on Sm, and moves the atoms mostly perpendicular to c. O moves furthest. So the crystal would distort at 0 K, unless zero-point motion prevents it. Heat can make such a structure stable, which harmonic phonons can't show.", "The sums over the modes don't count as values, since they need every mode to be real. With every imaginary mode, which is 0.8% of all, taken as a real one of the same size, the sums over the zone give a mean frequency of 322 cm⁻¹, a zero-point energy of 59.9 meV per atom, and at 298 K an entropy of 23.1 and a heat capacity of 19.9 J/(K·mol of atoms). The lowest gap in the spectrum runs from 812 to 826 cm⁻¹."]}, "run_times": {"this_property": ["Our DFT code, r²SCAN single point (14 atoms, 128 k-points): 15 s on 4 vCPUs (AMD EPYC).", "Our DFT code, r²SCAN single point, 56 runs: from 8 s (14 atoms, 128 k-points) to 76 s (56 atoms, 32 k-points) on 16 vCPUs, summing to 26 min.", "Our DFT code, r²SCAN DFPT permittivity and Born charges with their ground state (14 atoms, 50 k-points, 144-point k-mesh for the field's response in a reduced basis, 288-point k-mesh for the sum of the electric susceptibility): 81 s on 16 vCPUs (AMD EPYC).", "phonopy, phonon spectrum and thermal properties from given force constants (14 atoms): 5 s on 4 vCPUs (Intel Xeon).", "phonopy, phonon density of states from given force constants (14 atoms): 2 s on 4 vCPUs (Intel Xeon).", "phonopy, phonon dispersion from given force constants (14 atoms): 3 s on 4 vCPUs (Intel Xeon).", "Together these used 7.4 vCPU-hours."]}}